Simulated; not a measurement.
{"formula": "FeNi4Pt3", "space_group": "Immm", "property": "magnetocrystalline anisotropy and orbital moments", "method": {"name": "r²SCAN with spin–orbit coupling, in the projected form, by second variation, summed by tetrahedra", "program": "dft", "known_error": "On 20 ferromagnetic metals in our tests, given their measured structures and orders, it had the measured easy direction for 16 and the anisotropy constant within a factor of two for 10, but another order can reverse its sign. r²SCAN has no unique form for spins that can tilt. On 60 random magnets with small cells, in the DFT code but with smearing, older PAW data and coarser k-meshes, the spin–orbit part in its multicollinear form, which we trust less, differed from the projected form's by a median of 21%, and had the other sign for 6. In the projected form, second variation came within 10% of self-consistent runs for 56 of the 58 of those that had both."}, "notes": ["The anisotropy is for 0 K, and includes the dipolar energy. We haven't tested the orbital moments against measurements.", "An element's sites are numbered as they come in the structure.", "The remaining notes are on the crystal's structure and ground state.", "r²SCAN puts the magnetic metals Cr, Fe and Co too low in energy beside many of their compounds, so one that has been made can seem unstable, most of all where that element is among its competing phases.", "r²SCAN can give a metal moments that are too large, or that the real one lacks, and can choose the wrong order."], "caution": "Some of these results are doubtful; see the notes after them.", "structure": {"cell": {"a": 3.629, "b": 3.774, "c": 14.84}, "sites": [["Fe", "2a", 0, 0, 0], ["Ni", "4i", 0, 0, 0.2527], ["Ni", "4j", 0.5, 0, 0.3704], ["Pt", "2c", 0.5, 0.5, 0], ["Pt", "4j", 0.5, 0, 0.1309]], "relaxed_in": "r²SCAN", "starting_structure": "a calculated one from the Alexandria database"}, "values": {"anisotropy_constant_MJ_per_m3": 0.12, "anisotropy_energy_meV_per_magnetic_atom": 0.016, "easy_axis": "b", "hard_axis": "a", "direction_is_clear_of_the_k_point_error": false, "spin_magnetisation_T": 0.89, "orbital_moments_μB": {"spins along b": {"Fe": 0.08, "Ni1": 0.043, "Ni2": 0.031, "Pt1": 0.096, "Pt2": 0.097}, "spins along c": {"Fe": 0.082, "Ni1": 0.062, "Ni2": 0.012, "Pt1": 0.087, "Pt2": 0.102}}}, "ground_state": {"method": "r²SCAN", "program": "dft", "energy_above_hull_meV_per_atom": 17, "magnetic_order": "ferromagnetic"}, "notes_on_the_results": {"notes": ["Spin–orbit coupling is added to the collinear state by second variation. In r²SCAN the spin moments within atomic spheres are Fe 3.40, Ni1 0.88, Ni2 0.91, Pt1 0.42, Pt2 0.39 μB. The magnetic atoms are taken to be those of Fe, Ni1 and Ni2.", "The easiest direction comes out as b. Spins along c cost 0.0155 meV per magnetic atom more, and along a, the hardest, 0.0555. The barrier between the first two is K = 0.122 MJ/m³, to within about 0.099 from the k-points and how they are summed. K is too near its error, so which direction is easier isn't settled.", "In meV per magnetic atom, the energy along c less that along b is made of +0.0071 from spin–orbit coupling in second variation with smearing, +0.0053 from removing the smearing and +0.0031 from the dipolar fields between the atoms (without a sample's shape). Half the change in each element's spin–orbit energy is Fe +0.0252, Ni +0.0954, Pt −0.0684. That splits what two elements cause together equally between them, and would add up to the first part if second order were exact. Here the shares add up to +0.0521, which is far from it, so they are at best a rough guide to which element causes the anisotropy.", "Orbital moments are means over a site's atoms, projected on orthogonalised (Löwdin) atomic orbitals, in second variation, and positive where parallel to the atom's spin.", "The anisotropy field 2|K|/M would be 0.346 T and the hardness 0.44, but no field, magnetic hardness or energy product is given as a value, since K's sign isn't settled.", "The elements' parts add up to far more than the first part, as second order isn't enough, so second variation may be far off a self-consistent result.", "The dipolar part is summed over the spin density of the run without spin–orbit coupling. It leaves out each atom's field on itself, taking an atom to be all the points that lie nearest to it.", "In its projected form, r²SCAN sees the spin density only along the direction that is being tested, so a tilt of the spins away from that direction has no exchange field.", "By the DFT code's own check, second variation's spin–orbit part may be off even in sign, through terms of higher order in the coupling or too coarse a k-mesh.", "The finest k-mesh has 12,960 points. The directions' energies are summed on it by tetrahedra, which have no smearing but converge more slowly with the k-mesh. The density, the spin and orbital moments and the elements' shares have a Gaussian smearing of 0.1 eV. The PAW data and the cutoff, of 627 eV, are the defaults of the DFT code."]}, "run_times": {"this_property": ["r²SCAN single point (8 atoms, 480 k-points, spin-polarised): 36 s on 8 vCPUs (Intel Xeon).", "NumPy and SciPy, dipolar sum over the spin density: 3 s on 8 vCPUs (Intel Xeon).", "r²SCAN single point with force-theorem magnetic anisotropy, continued from the converged state, 2 runs (8 atoms, 480 k-points, spin-polarised): 5.6 min (3,840-point k-mesh for the non-self-consistent bands) and 15 min (12,960-point k-mesh for the non-self-consistent bands) on 8 vCPUs (Intel Xeon).", "Together these used 2.9 vCPU-hours."]}}